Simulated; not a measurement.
{"formula": "RbK2TiBr6", "space_group": "P1", "property": "band gap", "method": {"name": "HSE06, without phonons or spin–orbit coupling", "program": "dft", "known_error": "In our tests on 44 magnetic insulators of 3d metals, HSE06 missed the measured gap, mostly an edge of absorption, by 0.7 eV on average, and was usually too wide."}, "notes": ["The least direct gap is taken within one spin.", "Excitations within a partly filled d shell can absorb light far below this gap.", "Coordinates of k are in the reciprocal axes of the conventional cell.", "The remaining notes are on the crystal's structure and ground state.", "r²SCAN+U+rVV10 can choose the wrong magnetic order, or give one to a crystal that really has none.", "A U can give moments to a compound with one d electron that really has none, as it does the metal SrVO₃, and VO₂, whose ions really pair.", "With a U, an order of the d orbitals can distort a crystal far more than it really does."], "caution": "The crystal's structure or ground state is in some doubt; see the notes after the results.", "structure": {"cell": {"a": 7.911, "b": 7.916, "c": 7.995, "alpha": 90.14, "beta": 119.59, "gamma": 119.63}, "sites": [["Rb", "1a", 0, 0, 0], ["K", "1a", 0.5568, 0.2786, 0.8358], ["K", "1a", 0.5829, 0.7932, 0.3746], ["Ti", "1a", 0.9847, 0.4922, 0.4753], ["Br", "1a", 0.0782, 0.3932, 0.2373], ["Br", "1a", 0.0914, 0.2768, 0.6979], ["Br", "1a", 0.4239, 0.8185, 0.6959], ["Br", "1a", 0.5513, 0.1622, 0.2373], ["Br", "1a", 0.8484, 0.6875, 0.2383], ["Br", "1a", 0.8817, 0.6054, 0.6979]], "relaxed_in": "r²SCAN+U+rVV10 (U = 1.4 eV on Ti)", "starting_structure": "a calculated one from the Alexandria database"}, "values": {"band_gap_eV": 2.72, "gap_type": "indirect, but nearly direct", "valence_top_at": "zone-boundary point k = (0, 0.5, 0)", "conduction_bottom_at": "zone-boundary point k = (−0.5, 0.5, 0.5)", "least_direct_gap_eV": 2.75, "least_direct_gap_at": "zone-boundary point k = (0, 0.5, 0)", "sizes_of_the_largest_moments_within_atomic_spheres_μB": {"Ti": 0.88}}, "ground_state": {"method": "r²SCAN+U+rVV10", "program": "dft", "energy_above_hull_meV_per_atom": 50, "band_gap_eV": 1.78, "magnetic_order": "ferromagnetic", "kind_of_order_is_decided_in_this_method": false}, "notes_on_the_results": {"notes": ["Both edges belong to the majority spin.", "The remaining notes are on the crystal's structure and ground state.", "The crystal's structure is within 0.1 Å of space group R3.", "The crystal's relaxation began in space group R3 with 10 atoms in the primitive cell, and didn't keep that symmetry.", "The magnetic order is undecided, since the lowest states are too close to rank with confidence. The spins lie 7.9 Å or more apart and hardly couple, so they would be paramagnetic at all but the lowest temperatures."]}, "run_times": {"this_property": ["HSE06 single point with band energies (10 atoms, 3×3×3 k-mesh, bands at 8 k-points, spin-polarised): 2.4 min on 16 vCPUs (Intel Xeon)."]}}